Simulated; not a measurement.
{"formula": "MnNi2Ga3", "space_group": "P4/mmm", "property": "magnetic ground state among collinear orders", "method": {"name": "r²SCAN", "program": "dft", "known_error": "On metals of V to Ni other than oxides and halides in our tests, it told rightly whether a magnet has a net moment or is an antiferromagnet in 82 of 96, made strong magnets' net moments 14% too large on average, and gave moments to 13 of 22 that have no magnetic order. Its competing phases and elements may have used any of our builds. Put on one zero, their energies agreed within 0.13 meV per atom in nine of ten, but about one magnetic run in fifty ended in another state."}, "notes": ["The moments are spins alone, and a site's is that within a sphere whose radius is about 0.4 of its atom's shortest bond.", "A label such as Ga2 counts that element's sites, in the structure's order.", "The polarisation is averaged over about 0.1 eV.", "Moments that are too large can reverse the polarisation's sign, as they do in iron.", "In our tests r²SCAN made most magnetic metals' net moments too large, a few by over half. A weak moment can be several times too large, and even a large one may not be real."], "caution": "Some of these results are doubtful; see the notes after them.", "structure": {"cell": {"a": 2.816, "c": 9.552}, "sites": [["Mn", "1a", 0, 0, 0], ["Ni", "2g", 0, 0, 0.3454], ["Ga", "1d", 0.5, 0.5, 0.5], ["Ga", "2h", 0.5, 0.5, 0.1862]], "relaxed_in": "r²SCAN", "starting_structure": "a calculated one from the Alexandria database"}, "values": {"magnetic_order": "ferromagnetic", "kind_of_order_is_decided_in_this_method": true, "net_moment_μB_per_formula_unit": 3.17, "magnetisation_T": 0.49, "site_moments_μB": {"Mn": 3.36, "Ga2": -0.07}, "spin_polarisation_at_fermi_level_percent": 3, "list_of_orders": [{"order": "parallel spins", "energy_meV_per_magnetic_atom": 0}, {"order": "spins opposed in none of the Mn–Mn pairs at 2.82 Å and all at 9.52 Å", "energy_meV_per_magnetic_atom": 5.5}, {"order": "spins opposed in 1/4 of the Mn–Mn pairs at 2.82 Å and all at 9.52 Å", "energy_meV_per_magnetic_atom": 56}, {"order": "spins opposed in 1/4 of the Mn–Mn pairs at 2.82 Å and none at 9.52 Å", "energy_meV_per_magnetic_atom": 57}, {"order": "spins opposed in all of the Mn–Mn pairs at 2.82 Å and none at 9.52 Å", "energy_meV_per_magnetic_atom": 167}]}, "ground_state": {"method": "r²SCAN", "program": "dft", "energy_above_hull_meV_per_atom": 75}, "notes_on_the_results": {"notes": ["By their coarse meshes of k-points, the list's energies can be several meV off.", "This is the lowest state found from nine collinear starts. The list's distances and energies, per Mn, are from rougher runs with fewer k-points, on the structure relaxed from parallel spins. With the two compared states relaxed and with the full k-points, the best other state lies 5.2 meV per Mn higher. The list leaves out further states, from +75 up."]}}